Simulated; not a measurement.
{"formula": "Y4C7", "space_group": "P2_1/c", "property": "lattice thermal conductivity", "of": {"temperature_K": 300}, "method": {"name": "the phonons' Boltzmann equation with three-phonon, four-phonon and isotope scattering but none by electrons, and wave-like tunnelling between branches, on forces from r²SCAN", "program": "The DFT code, phono3py 4.13 and FourPhonon 1.3, with our own scripts for the force constants", "known_error": "In our test of r²SCAN near 300 K on 44 crystals that are bonded in three dimensions, it lay typically 13% above single crystals' measured values and 50% above polycrystals', and one in ten was off by a factor of 2. None of those was a metal or a magnet, or held hydrogen."}, "notes": ["The conductivity is a mean over directions, for the perfect lattice as it is at 0 K, whether or not that survives to this temperature.", "The force constants were fitted to the forces in 70 randomly displaced supercells, without the long-range forces of Born charges, which need a gap.", "In r²SCAN the crystal has no gap, or one of under 0.1 eV. Heat that electrons carry, which is most of a good metal's, is left out, and so is their scattering of phonons. In our test, InAs, InSb and black phosphorus, whose calculated gaps are under 0.1 eV, came within 13% of their measured conductivities. Cu, TiC and θ-TaN came within 15% of the lattice's part in published calculations that have that scattering, but W was 4 times as high. Al was about 2 to 3.5 times as high as published even without it. TiN, HfN, TaC and NbC, which were checked for their high values, were 4 to 9 times as high as published lattice parts.", "The strongest bonds set the cubic forces' share, which says little of a loosely held atom.", "The carriers' medians are weighted by the heat that each mode carries, and that of the free path needn't be the product of the other two. These medians follow whichever modes still carry the heat, so more scattering can raise them.", "Branches are counted from the lowest at each wavevector.", "The phonons' mesh has 273 wavevectors, and a listed mode's share of the heat is that of all its equivalent wavevectors together. The modes nearest Γ also stand for the longer waves that the mesh misses, so their shares, and those of the lowest frequencies, depend on the mesh.", "Tunnelling between branches is in the conductivity, and is left out of the shares of the heat and of the medians.", "The grains' walls are taken to scatter every phonon. The values by axis within one grain have the bulk crystal's tunnelling.", "An element's sites are numbered in the order in which the structure lists them.", "The heat capacity and the diffusivity too are the vibrations' alone.", "The supercells' electrons are smeared by 0.2 eV, which weakens any anomaly that comes from the Fermi surface.", "Wavevectors q are in the reciprocal axes of the conventional cell."], "caution": "The crystal's structure or ground state is in some doubt; see the notes after the results.", "values": {"conductivity_W_per_m_K": 6.4, "conductivity_by_axis_W_per_m_K": {"a": 8.1, "b": 5.6, "c": 5.8}, "isotopically_pure_conductivity_W_per_m_K": 6.4, "conductivity_in_100_nm_grains_W_per_m_K": 4.2, "conductivity_by_axis_within_one_100_nm_grain_W_per_m_K": {"a": 5.6, "b": 3.4, "c": 3.5}, "frequency_below_which_heat_is_carried_in_100_nm_grains_cm-1": {"50%": 88, "90%": 211}, "percent_of_heat_by_the_lowest_three_branches_in_100_nm_grains": 47, "lattice_thermal_diffusivity_mm2_per_s": 3.1, "isochoric_heat_capacity_MJ_per_m3_K": 2.06, "heat_carriers": {"median_free_path_nm": 45, "median_speed_km_per_s": 3.2, "median_lifetime_ps": 14, "percent_of_heat_capacity_that_carries_half_the_heat": 0.87}, "frequency_below_which_heat_is_carried_cm-1": {"50%": 71, "90%": 170}, "percent_of_heat_by_frequency_cm-1": {"0 to 50": 28, "50 to 75": 32, "75 to 100": 13, "100 to 125": 9, "125 to 150": 5, "150 to 175": 4, "175 to 200": 2, "200 to 225": 2, "225 to 250": 1, "over 250": 5}, "percent_of_heat_by_branch": {"1": 19, "2": 23, "3": 15, "4": 9, "5": 12, "6": 2, "7 to 66": 21}, "modes_that_carry_the_most_heat": [{"branch": 3, "at": "q = (0, 0, 1/7)", "equivalent_wavevectors": 2, "frequency_cm-1": 51, "speed_km_per_s": 6.4, "lifetime_ps": 38, "percent_of_heat": 4.2}, {"branch": 5, "at": "q = (1/13, 1/3, 0)", "equivalent_wavevectors": 4, "frequency_cm-1": 73, "speed_km_per_s": 5.9, "lifetime_ps": 19, "percent_of_heat": 3.3}, {"branch": 4, "at": "q = (0, 1/3, 0)", "equivalent_wavevectors": 2, "frequency_cm-1": 60, "speed_km_per_s": 6.3, "lifetime_ps": 24, "percent_of_heat": 3.2}, {"branch": 5, "at": "q = (0, 1/3, 1/7)", "equivalent_wavevectors": 4, "frequency_cm-1": 71, "speed_km_per_s": 5.6, "lifetime_ps": 18, "percent_of_heat": 2.8}, {"branch": 2, "at": "q = (1/13, 0, −1/7)", "equivalent_wavevectors": 2, "frequency_cm-1": 36, "speed_km_per_s": 3.7, "lifetime_ps": 70, "percent_of_heat": 2.6}, {"branch": 3, "at": "q = (1/13, 0, 0)", "equivalent_wavevectors": 2, "frequency_cm-1": 47, "speed_km_per_s": 6.4, "lifetime_ps": 23, "percent_of_heat": 2.4}, {"branch": 2, "at": "q = (0, 1/3, 0)", "equivalent_wavevectors": 2, "frequency_cm-1": 32, "speed_km_per_s": 3.8, "lifetime_ps": 47, "percent_of_heat": 2.3}, {"branch": 2, "at": "q = (1/13, 0, 0)", "equivalent_wavevectors": 2, "frequency_cm-1": 28, "speed_km_per_s": 3.8, "lifetime_ps": 62, "percent_of_heat": 2.2}], "heat_capacity_weighted_anharmonic_linewidth_percent_of_frequency": 1.4, "cubic_forces_at_classical_thermal_displacements_percent_of_harmonic": 15, "four_phonon_percent_of_heat_carrying_phonons_scattering": 7, "tunnelling_percent_of_conductivity": 4}, "structure": {"cell": {"a": 3.712, "b": 13.71, "c": 6.471, "beta": 104.61}, "sites": [["Y", "4e", 0.0542, 0.1632, 0.1605], ["Y", "4e", 0.3675, 0.0553, 0.7397], ["C", "2a", 0, 0, 0], ["C", "4e", 0.2667, 0.6049, 0.0495], ["C", "4e", 0.3805, 0.6964, 0.0472], ["C", "4e", 0.4674, 0.2162, 0.9237]], "relaxed_in": "r²SCAN", "starting_structure": "a calculated one from the Materials Project"}, "ground_state": {"method": "r²SCAN", "program": "dft", "energy_above_hull_meV_per_atom": 0, "magnetic_order": "none"}, "notes_on_the_results": {"notes": ["The conductivity would be 8% higher without four-phonon scattering, and 1% lower in the relaxation-time approximation.", "Our own correction for the longest sound waves, which phono3py's mesh samples poorly, gives 16% of the conductivity.", "Tunnelling isn't calculated again for the mean values without four-phonon scattering, with one isotope of each element and in grains, but is held at 0.25 W/(m K).", "By the fitted force constants, the lowest optical mode at Γ is 56 cm⁻¹, with 91% of its kinetic energy on Y (54% on Y2 and 37% on Y1); and the lowest mode of the waves that double the cell, at q = (0, 1/2, 0), is 37 cm⁻¹, moving the atoms mostly along c, with 84% of its kinetic energy on Y (44% on Y2 and 40% on Y1) and 16% on C. Under 40 cm⁻¹ the fit can be off by tens of cm⁻¹, and can hide a weak instability.", "A separate calculation of its harmonic spectrum, by frozen waves, found no imaginary mode at its own wavevectors.", "The remaining notes are on the crystal's structure and ground state.", "The ground state's bands, in r²SCAN, touch or overlap only slightly, and that functional can close a real gap."]}, "run_times": {"this_property": ["Drawing of randomly displaced supercells: 3 s on 4 vCPUs (AMD EPYC).", "r²SCAN single point, 74 runs: from 20 s (66 atoms, 18 k-points) to 2.0 min (88 atoms, 18 k-points) on 16 vCPUs (AMD EPYC), summing to 54 min.", "phono3py and FourPhonon, phonon Boltzmann transport with three-phonon scattering and randomly sampled four-phonon processes, after a fit of force constants to given forces (22 atoms, 273 three-phonon q-points): 9.1 min on 16 vCPUs (AMD EPYC).", "Together these used 17 vCPU-hours."]}}